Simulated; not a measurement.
{"formula": "AgScP2S6", "space_group": "P-31c", "property": "quasiparticle band gap", "method": {"name": "G₀W₀ from r²SCAN with the DFT code's correction for the incomplete basis, without phonons or spin–orbit coupling, but for the values that name the coupling", "program": "The DFT code, with the basis correction from", "known_error": "In our tests on 29 compounds of Ag, G₀W₀ from r²SCAN with the basis correction and the self-energy's diagonal alone missed 16 measured band gaps by 0.2 eV on average (by 7% in the median) and by 0.4 at worst, and was too wide in 4 and too narrow in 12. It lay from 0.27 eV below to 0.70 eV above the 13 measured optical gaps, which excitons can lower, and differed from them by 9% in the median. Spin–orbit coupling was included in those tests."}, "notes": ["For the gap with spin–orbit coupling, each band edge is moved as the coupling moves it in r²SCAN.", "Excitons absorb light below this gap: by some tens of meV in a covalent semiconductor, by up to several tenths of an eV in an oxide, and by 1 to 4 eV where molecular ions or separate groups, such as NO₂⁻ or VO₄³⁻, hold them.", "Coordinates of k are in the reciprocal axes of the conventional cell."], "values": {"band_gap_eV": 3.42, "gap_type": "indirect, but nearly direct", "valence_top_at": "near k = (0.23, 0.23, 0.14)", "conduction_bottom_at": "near k = (0.37, 0.26, 0.27)", "least_direct_gap_eV": 3.45, "least_direct_gap_at": "near k = (0.26, 0.26, 0.1)", "numerical_error_eV": 0.25, "quasiparticle_weight_at_valence_top": 0.76, "quasiparticle_weight_at_conduction_bottom": 0.75, "gap_between_the_same_states_in_r²SCAN_eV": 2.16, "gap_between_the_same_states_with_bare_exchange_eV": 10.7, "band_gap_with_spin_orbit_eV": 3.41, "least_direct_gap_with_spin_orbit_eV": 3.44}, "structure": {"cell": {"a": 6.163, "c": 12.914}, "sites": [["Ag", "2c", "1/3", "2/3", 0.25], ["Sc", "2a", 0, 0, 0.25], ["P", "4f", "1/3", "2/3", 0.6644], ["S", "12i", 0.0303, 0.3383, 0.6209]], "relaxed_in": "r²SCAN+rVV10", "starting_structure": "a measured one from the Crystallography Open Database"}, "ground_state": {"method": "r²SCAN+rVV10", "program": "dft", "energy_above_hull_meV_per_atom": 0, "band_gap_eV": 2.15, "magnetic_order": "none"}, "notes_on_the_results": {"notes": ["G₀W₀ starts from r²SCAN without rVV10, whose gap on this structure is 2.16 eV.", "At their nearest, the two edges' k-points lie 0.20 Å⁻¹ apart.", "Other k-points, in another valley or along a flat band, lie so near an edge in energy that whether the gap is direct is too close to tell. Taken at face value, the valence band is 0.03 eV lower at M than at a point near k = (0.23, 0.23, 0.14).", "On 32 k-points, with the screening and the empty bands cut off at 100 eV, G₀W₀'s gap is an unconverged 3.31 eV between the final edge states. Extrapolating the mesh, from 9 and 32 points, changes that by 0.00 eV. The DFT code's own correction for the incomplete basis, taken from two further runs on that finer mesh, one without it and one with it and with the program's own choice of bands and screening cutoff, changes it by +0.10 eV. An edge lies between the mesh's points, where the correction is interpolated. The numerical error is about ±0.25 eV, mostly from the basis. The basis's share of that error isn't measured for this crystal, but is taken as 40% of the correction, and at least 0.25 eV.", "The compact d levels of Ag converge very slowly with the basis in GW, so where they form a band edge, the gap rests on the DFT code's correction for that basis, and may be off by a few tenths of an eV.", "Spin–orbit coupling changes r²SCAN's gap by under 0.02 eV.", "As is usual, this G₀W₀ takes only the self-energy's diagonal, and linearises the quasiparticle equation. The weights Z are from the runs without the basis correction.", "The DFT code gives the quasiparticle levels and their correction for the basis, and our own scripts extrapolate them in k-points and interpolate them onto a denser mesh of k-points."]}, "run_times": {"this_property": ["G₀W₀@r²SCAN quasiparticle energies with their ground state (20 atoms, 9 k-points, 1,041 bands, 100 eV screening cutoff): 46 s on 4 vCPUs (AMD EPYC).", "G₀W₀@r²SCAN quasiparticle energies with their ground state (20 atoms, 32 k-points, 1,041 bands, 100 eV screening cutoff): 45 s on 16 vCPUs (AMD EPYC).", "r²SCAN+rVV10 single point with band energies, 2 runs (20 atoms, 32 k-points, bands at 5 k-points): 13 to 14 s each on 4 vCPUs (AMD EPYC).", "G₀W₀@r²SCAN quasiparticle energies without the basis correction, with their ground state (20 atoms, 32 k-points, 1,041 bands, 100 eV screening cutoff): 5.4 min on 4 vCPUs (Intel Xeon).", "G₀W₀@r²SCAN quasiparticle energies with the basis correction, with their ground state (20 atoms, 32 k-points, 602 bands, 100 eV screening cutoff): 5.1 min on 4 vCPUs (Intel Xeon).", "r²SCAN single point, 2 runs (20 atoms): 9 s (32 k-points) and 14 s (108 k-points) on 4 vCPUs (AMD EPYC).", "r²SCAN single point with band energies, 3 runs (20 atoms, 32 k-points): from 7 s (bands at 31 k-points) to 9 s (bands at 26 k-points) on 16 vCPUs (AMD EPYC), summing to 24 s.", "r²SCAN+SOC single point with band energies (20 atoms, 32 k-points, with a search for the band edges over many further k-points): 19 s on 16 vCPUs (AMD EPYC).", "r²SCAN single point with band energies (20 atoms, 32 k-points, bands at 4 k-points): 13 s on 4 vCPUs (AMD EPYC).", "Together these used 73 vCPU-minutes."]}}